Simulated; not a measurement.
{"formula": "AuZn", "space_group": "I4_1/amd", "property": "orbital make-up of the electronic states", "method": {"name": "r²SCAN, with Löwdin's projections of the states", "program": "our DFT code", "known_error": "In our tests on 61 crystals, our DFT code and VASP agreed within 0.05 eV on a centre and 1 point on a share nine times in ten, but another choice of orbitals often changes a share by 10 to 60% of itself, and typically moves a centre by 0.1 eV, or by 0.3 for an early metal's d and 0.7 for a metal's p."}, "notes": ["Our DFT code projects the states on free atoms' orbitals, made orthogonal by Löwdin's method, and our own script averages over energy, so counts and shares are approximate.", "A shell's centre is the mean energy of the middle 80% of its filled states, over all its element's atoms, and its marks are the means around their 10% and 90% points. Its count includes its share of the bonds, so a formally empty shell has one too.", "In our tests against measurement (in arXiv:1505.05245 and arXiv:2007.11150), r²SCAN put the d states of Zn and Cd 1.6 to 3.2 eV too high.", "Energies are from the Fermi level, and states are counted down to −12 eV, or −17 for Zn 3d. A shell may have gaps between its marks, so its centre is a mean and needn't be a level. Weight in a distant band can pull a mark far out, and the centre too.", "Densities of states are of both spins, and are converged to about 5%, except beside narrow peaks and in dips. Those at the Fermi level are averaged over about 0.1 eV, so beside a steep edge they take in its tail.", "These states are calculated without spin–orbit coupling, which would split Au 5d."], "caution": "Some of these results are doubtful; see the notes after them.", "values": {"filled_shells": {"Au 5d": {"electrons_per_atom": 9.8, "centre_eV": -5.11, "lower_mark_eV": -7.2, "upper_mark_eV": -3.5}, "Zn 3d": {"electrons_per_atom": 10.0, "centre_eV": -7.82, "lower_mark_eV": -8.3, "upper_mark_eV": -6.8}}, "states_at_the_fermi_level_per_eV_per_atom": 0.18, "mean_states_per_eV_per_atom_in_ranges_from_the_fermi_level": {"−1.5 to 0 eV": 0.26, "−0.3 to 0 eV": 0.2, "0 to 0.3 eV": 0.16, "0 to 1.5 eV": 0.2}, "shares_at_the_fermi_level_percent": {"Au 5d": 11, "Zn 3d": 1, "the rest": 88}, "states_at_the_fermi_level_per_eV_per_atom_of_its_element": {"Au 5d": 0.039, "Zn 3d": 0.004}}, "structure": {"origin_choice": 2, "cell": {"a": 3.824, "c": 8.561}, "sites": [["Au", "4a", 0, 0.75, 0.125], ["Zn", "4b", 0, 0.25, 0.375]], "relaxed_in": "r²SCAN", "starting_structure": "a calculated one from the Alexandria database"}, "ground_state": {"method": "r²SCAN", "program": "our DFT code", "energy_above_hull_meV_per_atom": 12, "magnetic_order": "none"}, "notes_on_the_results": {"notes": ["Within 1.5 eV of the Fermi level the density of states, per eV and atom and averaged over about 0.1 eV, is highest (0.30) at −1.10 eV. Within 1.5 eV of the Fermi level it is lowest (0.15) at +0.60 eV.", "The rest of the states lies in shells that aren't named, such as most elements' outer s, or in no orbital, as between the atoms. At the Fermi level it is so large that the named shells are a poor description. Most metals' empty p shells aren't projected on, so their neighbours' counts and shares take in part of that weight.", "The remaining notes are on the crystal's structure and ground state.", "The crystal lies 12 meV per atom above another structure of this formula, one built by analogy with a form of AuBe, in space group P2_13."]}, "run_times": {"this_property": ["Our DFT code, r²SCAN single point with density of states (4 atoms, 10×10×10 k-mesh, 19×19×19 k-mesh for the density of states): 29 s on 4 vCPUs (Intel Xeon)."]}}